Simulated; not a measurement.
{"formula": "Zr3ZnC2", "space_group": "P6_3/mmc", "property": "plasma frequency and Fermi velocity", "method": {"name": "r²SCAN", "program": "The DFT code and BoltzTraP2 26.3.1", "known_error": "In our tests on 28 metals, its plasma frequencies missed the measured ones by 13% in the median and were mostly too high, most of all in the magnets Fe and FeSn, at 1.7 and 2.6 times the measured."}, "notes": ["BoltzTraP2 interpolated the bands from 10450 irreducible k-points. The sums over the Fermi surface are at 300 K, without spin–orbit coupling. The plasma frequency is Drude's, unscreened. All electrons are taken to have one mean free path λ, which isn't calculated. Correlations that make electrons heavier are left out."], "values": {"plasma_frequency_eV": 3.31, "rms_fermi_velocity_1e5_m_per_s": 4.13, "resistivity_times_mean_free_path_1e-16_ohm_m2": 20.4, "lowest_plasma_frequency_eV": 1.88, "highest_plasma_frequency_eV": 3.83, "resistivity_times_mean_free_path_along_best_axis_1e-16_ohm_m2": 15.7, "resistivity_times_mean_free_path_along_worst_axis_1e-16_ohm_m2": 50.7}, "structure": {"cell": {"a": 3.335, "c": 19.677}, "sites": [["Zr", "2a", 0, 0, 0], ["Zr", "4f", "1/3", "2/3", 0.1326], ["Zn", "2b", 0, 0, 0.25], ["C", "4f", "1/3", "2/3", 0.572]], "relaxed_in": "r²SCAN", "starting_structure": "a calculated one from the Open Quantum Materials Database"}, "ground_state": {"method": "r²SCAN", "program": "dft", "energy_above_hull_meV_per_atom": 65, "magnetic_order": "none"}, "notes_on_the_results": {"notes": ["The plasma frequency is 3.83 eV in the ab plane and 1.88 along c, with a root mean square of 3.31. On their own k-mesh, these sums have 0.39 states per eV and atom at the Fermi level.", "The resistivity times λ is 15.7 × 10⁻¹⁶ Ω m² in the ab plane and 50.7 along c, with a harmonic mean of 20.4."]}, "run_times": {"this_property": ["r²SCAN single point with band energies (12 atoms, 288 k-points, bands at 48 k-points): 8 s on 4 vCPUs (AMD EPYC).", "r²SCAN single point with band energies, 18 runs (12 atoms, 288 k-points): from 9 s (bands at 132 k-points) to 43 s (bands at 1,742 k-points) on 16 vCPUs (AMD EPYC), summing to 7.7 min.", "BoltzTraP2, band interpolation and Boltzmann transport, 5 runs (12 atoms, 6 bands): from 4 s (132 irreducible k-points) to 28 s (1,626 irreducible k-points) on 4 vCPUs (AMD EPYC), summing to 52 s.", "BoltzTraP2, band interpolation and Boltzmann transport, 2 runs (12 atoms, 6 bands): 1.9 min (3,731 irreducible k-points) and 16 min (10,450 irreducible k-points) on 32 vCPUs (AMD EPYC).", "Together these used 11 vCPU-hours."]}}